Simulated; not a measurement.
{"formula": "KAg2Zn2Cl7", "space_group": "R32", "property": "effective masses", "method": {"name": "r²SCAN+rVV10 without spin–orbit coupling or phonons, as the bare bands' conductivity masses, averaged over each edge's carriers at 300 K", "program": "The DFT code and BoltzTraP2 26.3.1", "known_error": "In our tests against HSE06 with spin–orbit coupling, r²SCAN's mean masses were 8% off for the electrons of 12 semiconductors and 13% off for the holes of nine, which were mostly too light."}, "notes": ["A carrier's mass is the harmonic mean over directions.", "The distance to the next band is the least at one k-point, among the states within 0.1 eV of the edge.", "Spin–orbit coupling splits a degenerate valence top, and can make the holes' density-of-states mass lighter.", "Values are capped at 50 mₑ. A heavier mass is only rough, and the interpolation's noise can make it far too light.", "Coordinates of k are in the reciprocal axes of the conventional cell.", "The remaining notes are on the crystal's structure and ground state.", "r²SCAN+rVV10 puts Cu's and Ag's filled d levels too high, so such a compound's gap is typically 1 to 2 eV too narrow, and can close."], "values": {"electron_mass_mₑ": 0.49, "electron_masses_by_direction_mₑ": {"in the ab plane": 0.44, "along c": 0.67}, "electron_density_of_states_mass_mₑ": 0.49, "effective_density_of_conduction_states_at_300_K_per_cm3": 8.7e+18, "conduction_bottom_at": "Γ", "distance_to_the_next_conduction_band_eV": 0.84, "hole_mass_mₑ": 2.3, "hole_masses_by_direction_mₑ": {"in the ab plane": 1.5, "along c": "over 50"}, "hole_density_of_states_mass_mₑ": 6.6, "effective_density_of_valence_states_at_300_K_per_cm3": 4.3e+20, "valence_top_at": "zone-boundary point k = (0, 0, 1.5)", "distance_to_the_next_valence_band_eV": 0.0}, "structure": {"cell": {"a": 6.887, "c": 30.216}, "sites": [["K", "3a", 0, 0, 0], ["Ag", "6c", 0, 0, 0.2622], ["Zn", "6c", 0, 0, 0.4246], ["Cl", "3b", 0, 0, 0.5], ["Cl", "18f", 0.0117, 0.3674, 0.2653]], "relaxed_in": "r²SCAN+rVV10", "starting_structure": "a calculated one from the Alexandria database"}, "ground_state": {"method": "r²SCAN+rVV10", "program": "dft", "energy_above_hull_meV_per_atom": 124, "magnetic_order": "none"}, "notes_on_the_results": {"notes": ["The valence band comes within 0.02 eV of its top at Γ too.", "Holes, whose edge lies at the zone-boundary point k = (0, 0, 1.5): 1.53 mₑ in the ab plane and 1600 along c, with a harmonic mean of 2.30. Their band comes within 0.02 eV of that edge at Γ, where the gap counts as direct. Their density-of-states mass, with all bands and valleys, is 6.65 mₑ. Two bands meet at the edge, to within 5 meV."]}, "run_times": {"this_property": ["r²SCAN+rVV10 single point with band energies, 5 runs (12 atoms, 25 k-points): from 8 s (bands at 81 k-points) to 17 s (bands at 320 k-points) on 16 vCPUs, summing to 59 s.", "BoltzTraP2, band interpolation and Boltzmann transport (12 atoms, 5 bands, 175 irreducible k-points): 3 s on 4 vCPUs (AMD EPYC).", "Together these used 16 vCPU-minutes."]}}